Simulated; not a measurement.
{"property": "migration barrier of a dopant or an impurity", "host": "Al2O3", "host_structure": "θ-phase", "guest": "In", "defect": "interstitial In", "charge": 1, "unpaired_electrons": 0, "choice_of_charge": "A rough first look in r²SCAN tried the charges +3 and +1. This one was taken as the lowest of those over part of the gap. It needn't be the stable one at a given Fermi level.", "definition": "The highest point of the lowest path that was found on which the guest can travel without end in at least one direction, counted from the defect's lowest form (a form is a relaxed local minimum), at a fixed charge and spin. As for diffusion in equilibrium, the path needn't pass through that form, though a guest that starts there has to get out of it first. The guest may take a host atom's site while that atom stays beside it (within 3.3 Å for the lowest form, unless the path has a lower one, and about 4.7 Å on the way, or 0.3 Å more in the larger cell). It leaves out the energy to form the defect, and any trapping at others.", "method": "Plane-wave PAW DFT in our DFT code, on the host's r²SCAN lattice, with the supercell fixed and all atoms free. Forms were relaxed from many starts and joined by climbing-image elastic bands, in r²SCAN at 420 eV, in 100 sites with one mean-value k-point. The search then went on from its low forms and hops in 240 sites with the Γ point. In all it took 165 relaxations and 136 bands in r²SCAN. r²SCAN's barrier is from single points on the deciding structures, at 520 eV with one mean-value k-point. HSE06's adds to each of those the change from r²SCAN to HSE06 in the 100-site cell, where both relaxed the forms and the bands. HSE06 had no search of its own. The barrier has no spin polarisation. Single points at 420 eV, with the searches' k-points, then tested the lowest form and the highest saddle against r²SCAN's triplet and, if that lay under 2.5 eV above, against a start with opposite spins. Warnings about magnetism can come from those. A charged cell has a uniform background, and no correction, which would nearly cancel in a barrier. There is no zero-point, thermal, spin–orbit or added dispersion term.", "known_errors": "Against measured barriers of interstitials, r²SCAN missed 13 in covalent semiconductors, mostly silicon, by 0.11 eV on average (at worst 0.75 too low); 5 of H, Li and He in TiO₂, SnO₂ and In₂O₃ by 0.42 eV on average (at worst 1.15 too low); and 10 loosely measured ones, most in nitrides, by 0.43 eV on average (at worst 1.15 too low). HSE06 did about as well. None was of a halogen or in HfO₂, ZrO₂ or Al₂O₃, and a measured barrier can include trapping or be along a harder direction. The search can miss a lower form or path. A second one, with other random starts and twice the effort, moved 3 of 97 barriers by over 0.1 eV. VASP, on the same structures, came within 0.02 eV of 18 r²SCAN barriers of closed-shell defects in hosts with a gap, on average, and 0.11 at worst.", "migration_barrier_eV": {"r2SCAN": 1.03, "HSE06": 1.09}, "r2SCAN_barrier_is_for_travel": "along [0 1 0]", "directions": {"about": "These are r²SCAN's as relaxed, and those by extent count from form A. Directions and planes are in the conventional cell, and stand for their equivalents, which together may span more dimensions than one path does. All but the lowest had a lighter search, and so are upper bounds.", "r2SCAN_barriers_by_extent_of_travel_eV": {"along [0 1 0]": 1.03, "within the (1 0 0) plane": 2.71, "in all three dimensions": 2.8}}, "path": {"about": "Structures and energies here are r²SCAN's as relaxed, before the final single points, and energies count from form A. A letter stands for all of a form's copies by symmetry, and a hop may be taken either way. Up to five of the lowest forms are listed, with those on the path. Other atoms than those named may lie well off their sites.", "forms": {"A": {"r2SCAN_energy_eV": 0.0, "is": "In between the sites. Nearest to the guest are 3 O at 2.10 to 2.16 Å, 1 O at 2.41 Å and 2 Al at 2.46 to 2.58 Å."}, "B": {"r2SCAN_energy_eV": 0.09, "is": "In between the sites. Nearest to the guest are 1 O at 2.05 Å and 3 O at 2.29 to 2.42 Å."}, "C": {"r2SCAN_energy_eV": 0.18, "is": "In between the sites. Nearest to the guest are 4 O at 2.15 to 2.23 Å, 1 Al at 2.41 Å and 1 Al at 2.68 Å."}, "D": {"r2SCAN_energy_eV": 0.22, "is": "In 0.9 Å from a site of Al, with a displaced Al atom 2.4 Å from it. Nearest to the guest are 1 O at 2.01 Å, 3 O at 2.23 to 2.31 Å and 1 Al at 2.39 Å."}, "E": {"r2SCAN_energy_eV": 0.41, "is": "In 0.8 Å from a site of Al, with a displaced Al atom 2.3 Å from it. Nearest to the guest are 2 O at 2.03 Å, 1 O at 2.28 Å and 1 Al at 2.34 Å."}, "F": {"r2SCAN_energy_eV": 0.89, "is": "In between the sites, with a displaced O atom 2.0 Å from it. Nearest to the guest are 2 O at 2.02 to 2.14 Å and 1 Al at 2.51 Å."}}, "hops": [{"hop": 1, "between": ["A", "F"], "largest_moves": "O by 1.7 Å, Al by 1.1 Å and In by 0.8 Å", "r2SCAN_energies_along_it_eV": [0.0, 0.22, 0.64, 0.72, 0.88, 1.03, 0.89], "is_the_highest": true}, {"hop": 2, "between": ["C", "F"], "largest_moves": "In by 1.2 Å", "r2SCAN_energies_along_it_eV": [0.18, 0.55, 0.93, 0.92, 0.89]}], "a_sequence_of_hops_that_repeats": [1, 2, 2, 1], "at_the_highest_saddle": "Nearest to the guest are 1 O at 1.98 Å, 2 O at 2.23 to 2.29 Å and 1 Al at 2.47 Å."}, "r2SCAN_as_relaxed_by_sites_in_the_supercell_eV": {"100": 0.78, "240": 1.03, "100, for the larger cell's form and saddle": 0.89}, "structures": {"about": "The cells are the host's r²SCAN ones. The atoms are those within 4.5 Å of the guest, in Å from it, as r²SCAN relaxed them. The saddle needn't lie beside the lowest form.", "space_group": "C2/m (12)", "conventional_cell_ang": [[11.807, 0.0, 0.0], [0.0, 2.909, 0.0], [-1.365, 0.0, 5.451]], "supercell_ang": [[2.729, 8.728, -10.903], [2.729, -8.728, -10.903], [-13.171, 0.0, 5.451]], "lowest_form": ["In 0.00 0.00 0.00", "O 0.14 0.00 -2.09", "O 1.58 -1.46 -0.12", "O 1.59 1.46 -0.12", "O -1.93 0.00 1.45", "Al -2.45 0.00 -0.22", "Al 2.02 0.00 -1.60", "Al 1.80 1.47 1.68", "Al 1.80 -1.47 1.68", "O -2.51 1.56 -0.95", "O -2.51 -1.56 -0.95", "O 0.40 1.43 2.84", "O 0.40 -1.43 2.84", "Al -1.54 1.54 2.40", "Al -1.54 -1.54 2.40", "O -1.12 -2.87 1.13", "O -1.12 2.87 1.13", "Al -1.44 -2.90 -0.60", "Al -1.44 2.90 -0.60", "O 2.71 0.00 1.95", "O -0.11 -2.87 -1.83", "O -0.11 2.87 -1.83", "Al 0.05 -1.44 -3.28", "Al 0.05 1.44 -3.28", "Al 1.74 -2.95 -1.26", "Al 1.74 2.95 -1.26", "O 1.97 -1.52 -2.67", "O 1.97 1.52 -2.67", "O 3.66 0.00 -0.94", "O -1.56 0.00 3.77", "O -1.82 1.45 -3.53", "O -1.81 -1.45 -3.53", "Al 0.28 0.00 4.26", "O -4.29 0.00 0.00", "O -3.38 1.63 2.11", "O -3.38 -1.63 2.11", "Al -4.02 0.00 1.84", "O 2.70 2.93 1.94", "O 2.70 -2.93 1.94", "O 0.37 0.00 -4.46"], "highest_saddle": ["In 0.00 0.00 0.00", "O 1.66 -1.09 0.10", "O -1.69 1.20 0.81", "O -1.42 -1.65 0.72", "Al -1.87 1.21 -1.07", "O 0.26 -0.29 2.49", "Al 1.41 1.34 -1.77", "Al 1.93 -0.47 1.74", "Al -1.85 -1.76 -1.03", "O -0.54 1.29 -2.38", "Al -1.90 -0.27 2.02", "O -0.42 -1.76 -2.13", "Al 1.52 -1.95 -1.55", "O 1.08 2.67 -0.48", "O -2.75 -0.29 -1.32", "O 2.46 1.18 1.59", "Al 1.48 2.60 1.25", "O 1.53 -0.26 -2.85", "O 0.15 2.57 2.47", "O 3.17 1.14 -1.23", "O 1.10 -3.39 -0.46", "Al -0.30 -0.26 -3.59", "Al -1.73 2.67 1.92", "Al 1.53 -3.20 1.24", "O 2.61 -2.04 1.99", "O -1.84 1.14 3.29", "O -3.64 -0.31 1.59", "O 0.17 -3.15 2.47", "O -2.71 2.68 -1.29", "Al 0.03 1.17 3.87", "Al -1.65 -3.20 1.87", "O 3.35 -1.87 -1.37", "O -1.83 -1.71 3.24", "Al 4.11 -0.35 -0.95", "Al 0.03 -1.74 3.89", "O 1.55 2.68 -3.01", "O -1.37 4.07 0.75", "O -2.71 -3.24 -1.27", "O -2.13 -0.29 -3.91"]}, "warnings_in_any_run_including_those_set_aside": {"cutoff_below_recommended": "The cutoff of 420 eV is below the recommended 500 eV.", "neb_end_point": "The last end point is at least 0.026 eV higher than another geometry on the same side of the energy maximum, so the barrier from this end point is underestimated.", "lost_moment": "An atom or the cell lost its initial magnetic moment."}, "run_times": ["a first look at one charge, with several r²SCAN relaxations side by side, in our DFT code (101 atoms): 188 s on 16 vCPUs (AMD EPYC).", "a stretch of the search, which is many r²SCAN relaxations and elastic bands, in our DFT code, 3 runs (101 to 241 atoms): 1,742 to 6,092 s each on 16 vCPUs (AMD EPYC).", "r²SCAN single point, in our DFT code, 2 runs (101 atoms): 12 to 20 s each on 16 vCPUs (AMD EPYC).", "r²SCAN single point, at the higher cutoff and on the finer mesh, in our DFT code, 7 runs (241 atoms): 33 to 40 s each on 16 vCPUs (AMD EPYC).", "relaxations in r²SCAN and then in HSE06, in our DFT code, 3 runs (101 atoms): 54 to 72 s each on 16 vCPUs (AMD EPYC).", "elastic bands in r²SCAN and then in HSE06, with their ends' relaxations, in our DFT code, 4 runs (101 atoms): 255 to 548 s each on 16 vCPUs (AMD EPYC).", "HSE06 single point, in our DFT code (101 atoms): 44 s on 16 vCPUs (AMD EPYC).", "r²SCAN single points that test a closed shell against spin-polarised states, in our DFT code (241 atoms): 160 s on 16 vCPUs (AMD EPYC).", "r²SCAN and HSE06 single points that test a closed shell against spin-polarised states, in our DFT code, 2 runs (101 atoms): 250 to 266 s each on 16 vCPUs (AMD EPYC)."]}